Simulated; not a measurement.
{"series": "H at one Si vacancy (at Si98, a vacancy of Si) in a stack of HfO₂ on Si(001), by the number of passivating atoms", "what_changes": "the number of passivating atoms", "about": "These values are gathered from the members' own records, and the series may have further members that aren't given here. A pair of members is compared in the methods that have both. The methods disagree on it if two put it in opposite orders, each by more than any stated margin, and it's otherwise too close to tell if one is within that margin. Signs are counted likewise. A percentage is null where the mean size is within the margin. Agreement between methods doesn't show that they're right.", "quantities": [{"quantity": "the binding energy against the free atoms or radicals, in eV, with the Fermi level at mid-gap in Si", "methods_and_checks": ["Plane-wave PAW DFT, with waves that fade out about a cutoff of 510 eV and end at 561, the one k-point (¼, ¼, ¼) and 0.01 eV of Gaussian smearing. The meta-GGA r²SCAN and the screened hybrid HSE06 each relaxed all the atoms, at a fixed lattice. The learned potential PET-MAD proposed the forms. Each defect is in its lowest held charge, and a group such as OH is whole unless a note says otherwise. A layer's band edges are calculated apart, in the same functional on a k-mesh, and lined up by the potential at its inner atoms. They are the bulk material's, and lack a thin layer's confinement, though a monolayer's are those of the lone sheet. A crystal's have r²SCAN's shift from spin–orbit coupling, which nothing else has, and a glass's lie in the tails of its bands. Against 10 measured activation energies of H₂'s reaction with dangling bonds and of the H's loss, with zero-point terms, HSE06 was 0.35 eV off on average (16% of their size). That missed our marks, but beat predicting no change between like cases. The others' mean misses were: HISS 0.36 eV (17%), r²SCAN 0.39 eV (18%). At the Si and Ge of a channel, its barriers counted from H₂ in the gas were on average 0.33 eV too low (21%), and its energies to free an H atom 0.48 eV too high (18%). Some of the measured barriers count from H₂ dissolved in the oxide, which could move that first error by 0.1 eV (6%) either way. Those are all in Si, SiGe, SiC or SiO₂, and no other material's, passivant's or step's energy was checked. r²SCAN's anharmonic X–H stretches were on average 2.6% from 12 measured ones, some of them on free surfaces. That failed our check, as it did no better between like cases than predicting no change. Against 10 measured levels of dangling bonds at Si and SiC under SiO₂, HSE06 was 0.58 eV off on average (28% of the gap). That failed our check, as it did no better between like cases than predicting no change. On Si its +1/0 levels were on average 0.31 eV too low (28%), and its 0/−1 levels 0.13 eV too high (12%). On SiC those of a C adatom over a second-layer C, which may not be the measured centre, were 2.01 eV too high (62%). Against 46 measured levels of main-group defects in bulk crystals, placed in the middle of such stacks' channels, HSE06 gave a value for 43, and was 0.13 eV off on average (7% of the gap). That missed our marks, but beat predicting no change between like cases. Against 24 measured levels of transition metals placed likewise, HSE06 was 0.18 eV off on average (13% of the gap). That passed our check. Against 9 measured levels in insulators, which are less surely assigned, HSE06 gave a value for 7, and was 0.54 eV off on average (8% of the insulator's calculated gap), mostly too low. That missed our marks, but beat predicting no change between like cases. Against 36 measured valence offsets at insulators, HSE06 was 0.73 eV off on average (36% of their size), mostly too low. That missed our marks, but beat predicting no change between like cases. HSE06's isotropic hyperfine couplings were a median of 22% from 9 measured ones. That missed our marks, but beat predicting no change between like cases. For HfO₂ on Si(001), the HSE06 barrier for holes from Si into amorphous HfO₂, as a mean over its interfaces, is 0.20 eV (8%) under the median of 6 laboratories' measurements, which span 0.6 eV. For HfO₂ on Si(001), the HSE06 barrier for electrons from the valence edge of Si into amorphous HfO₂, as a mean over its interfaces, is 0.07 eV (2%) under one laboratory's measurement. "], "members": [{"member": "H", "note": "At mid-gap HSE06 has the charge 0 when bare, and +1 with the passivant. In HSE06's charge −1 the passivant has left the defect's own atoms, and bonds to Hf138 and Hf141. Bare: In HSE06 these atoms have left their sites in the clean stack, by up to 2.8 Å: in charge 0, −1 and −2, O109. The energies and levels of such a charge include that rearrangement. With the passivant: In HSE06 these atoms have left their sites in the clean stack, by up to 2.8 Å: in charge +1 and 0, O105; in charge −1, O109. The energies and levels of such a charge include that rearrangement.", "HSE06": 2.91, "HISS": 3.03, "r²SCAN": 2.81}, {"member": "2 H", "note": "At mid-gap HSE06 has the charge 0 when bare, and +2 with the passivant. Bare: In HSE06 these atoms have left their sites in the clean stack, by up to 2.8 Å: in charge 0, −1 and −2, O109. The energies and levels of such a charge include that rearrangement. With the passivant: In HSE06 these atoms have left their sites in the clean stack, by up to 3.0 Å: in charge +2 and +1, O109 and O164; in charge 0, O109. The energies and levels of such a charge include that rearrangement. With the passivant: In charge 0 the atoms ended in different forms in HSE06 and r²SCAN, so part of their difference is one of structure.", "HSE06": 5.11, "HISS": 5.33, "r²SCAN": 5.1}, {"member": "3 H", "note": "In HSE06's charge +3 the passivant has left the defect's own atoms, and bonds to O164, O226 and O227. In HSE06's charge +2 the passivant has left the defect's own atoms, and bonds to O164, O226 and O227. Bare: In HSE06 these atoms have left their sites in the clean stack, by up to 2.8 Å: in charge 0, −1 and −2, O109. The energies and levels of such a charge include that rearrangement. With the passivant: In HSE06 these atoms have left their sites in the clean stack, by up to 3.2 Å: in charge +3 and +2, O109, O132 and O150; in charge +1, 0 and −1, O105. The energies and levels of such a charge include that rearrangement. ", "HSE06": 8.53, "HISS": 9.01, "r²SCAN": 8.73}, {"member": "4 H", "note": "Bare: In HSE06 these atoms have left their sites in the clean stack, by up to 2.8 Å: in charge 0, −1 and −2, O109. The energies and levels of such a charge include that rearrangement. With the passivant: In HSE06 these atoms have left their sites in the clean stack, by up to 2.9 Å: in charge +4, O109 and O164; in charge 0, O105. The energies and levels of such a charge include that rearrangement. With the passivant: In HSE06's charge +4 the defect's rebonding has left Si99 short of a bond, about 3 Å away and 0.4 Å into the Si from interface 1, the upper (001) face of Si under HfO₂. A carrier on such an atom counts as staying at the defect, but the place given doesn't follow it there.", "HSE06": 10.81, "HISS": 11.26, "r²SCAN": 10.97}], "agreement": {"margin": 0.05, "all methods": {"on_each_member's_sign": {"agree": 4, "disagree": 0}, "on_each_pair's_order": {"agree": 6, "disagree": 0}}, "HISS against HSE06": {"on_each_member's_sign": {"agree": 4, "disagree": 0}, "on_each_pair's_order": {"agree": 6, "disagree": 0}, "mean_difference": 0.317, "mean_absolute_difference_as_percent_of_the_mean_size": 4.6, "mean_absolute_difference_in_changes_between_members_as_percent_of_their_mean_size": 4.8}, "r²SCAN against HSE06": {"on_each_member's_sign": {"agree": 4, "disagree": 0}, "on_each_pair's_order": {"agree": 6, "disagree": 0}, "mean_difference": 0.0625, "mean_absolute_difference_as_percent_of_the_mean_size": 1.7, "mean_absolute_difference_in_changes_between_members_as_percent_of_their_mean_size": 3.9}}}, {"quantity": "the energy that passivation takes up, in eV, with atoms exchanged with their elements and the Fermi level at mid-gap in Si", "methods_and_checks": ["Plane-wave PAW DFT, with waves that fade out about a cutoff of 510 eV and end at 561, the one k-point (¼, ¼, ¼) and 0.01 eV of Gaussian smearing. The meta-GGA r²SCAN and the screened hybrid HSE06 each relaxed all the atoms, at a fixed lattice. The learned potential PET-MAD proposed the forms. Each defect is in its lowest held charge, and a group such as OH is whole unless a note says otherwise. A layer's band edges are calculated apart, in the same functional on a k-mesh, and lined up by the potential at its inner atoms. They are the bulk material's, and lack a thin layer's confinement, though a monolayer's are those of the lone sheet. A crystal's have r²SCAN's shift from spin–orbit coupling, which nothing else has, and a glass's lie in the tails of its bands. Against 10 measured activation energies of H₂'s reaction with dangling bonds and of the H's loss, with zero-point terms, HSE06 was 0.35 eV off on average (16% of their size). That missed our marks, but beat predicting no change between like cases. The others' mean misses were: HISS 0.36 eV (17%), r²SCAN 0.39 eV (18%). At the Si and Ge of a channel, its barriers counted from H₂ in the gas were on average 0.33 eV too low (21%), and its energies to free an H atom 0.48 eV too high (18%). Some of the measured barriers count from H₂ dissolved in the oxide, which could move that first error by 0.1 eV (6%) either way. Those are all in Si, SiGe, SiC or SiO₂, and no other material's, passivant's or step's energy was checked. r²SCAN's anharmonic X–H stretches were on average 2.6% from 12 measured ones, some of them on free surfaces. That failed our check, as it did no better between like cases than predicting no change. Against 10 measured levels of dangling bonds at Si and SiC under SiO₂, HSE06 was 0.58 eV off on average (28% of the gap). That failed our check, as it did no better between like cases than predicting no change. On Si its +1/0 levels were on average 0.31 eV too low (28%), and its 0/−1 levels 0.13 eV too high (12%). On SiC those of a C adatom over a second-layer C, which may not be the measured centre, were 2.01 eV too high (62%). Against 46 measured levels of main-group defects in bulk crystals, placed in the middle of such stacks' channels, HSE06 gave a value for 43, and was 0.13 eV off on average (7% of the gap). That missed our marks, but beat predicting no change between like cases. Against 24 measured levels of transition metals placed likewise, HSE06 was 0.18 eV off on average (13% of the gap). That passed our check. Against 9 measured levels in insulators, which are less surely assigned, HSE06 gave a value for 7, and was 0.54 eV off on average (8% of the insulator's calculated gap), mostly too low. That missed our marks, but beat predicting no change between like cases. Against 36 measured valence offsets at insulators, HSE06 was 0.73 eV off on average (36% of their size), mostly too low. That missed our marks, but beat predicting no change between like cases. HSE06's isotropic hyperfine couplings were a median of 22% from 9 measured ones. That missed our marks, but beat predicting no change between like cases. For HfO₂ on Si(001), the HSE06 barrier for holes from Si into amorphous HfO₂, as a mean over its interfaces, is 0.20 eV (8%) under the median of 6 laboratories' measurements, which span 0.6 eV. For HfO₂ on Si(001), the HSE06 barrier for electrons from the valence edge of Si into amorphous HfO₂, as a mean over its interfaces, is 0.07 eV (2%) under one laboratory's measurement. "], "members": [{"member": "H", "note": "At mid-gap HSE06 has the charge 0 when bare, and +1 with the passivant. In HSE06's charge −1 the passivant has left the defect's own atoms, and bonds to Hf138 and Hf141. Bare: In HSE06 these atoms have left their sites in the clean stack, by up to 2.8 Å: in charge 0, −1 and −2, O109. The energies and levels of such a charge include that rearrangement. With the passivant: In HSE06 these atoms have left their sites in the clean stack, by up to 2.8 Å: in charge +1 and 0, O105; in charge −1, O109. The energies and levels of such a charge include that rearrangement.", "HSE06": -0.65, "HISS": -0.77, "r²SCAN": -0.48}, {"member": "2 H", "note": "At mid-gap HSE06 has the charge 0 when bare, and +2 with the passivant. Bare: In HSE06 these atoms have left their sites in the clean stack, by up to 2.8 Å: in charge 0, −1 and −2, O109. The energies and levels of such a charge include that rearrangement. With the passivant: In HSE06 these atoms have left their sites in the clean stack, by up to 3.0 Å: in charge +2 and +1, O109 and O164; in charge 0, O109. The energies and levels of such a charge include that rearrangement. With the passivant: In charge 0 the atoms ended in different forms in HSE06 and r²SCAN, so part of their difference is one of structure.", "HSE06": -0.58, "HISS": -0.81, "r²SCAN": -0.43}, {"member": "3 H", "note": "In HSE06's charge +3 the passivant has left the defect's own atoms, and bonds to O164, O226 and O227. In HSE06's charge +2 the passivant has left the defect's own atoms, and bonds to O164, O226 and O227. Bare: In HSE06 these atoms have left their sites in the clean stack, by up to 2.8 Å: in charge 0, −1 and −2, O109. The energies and levels of such a charge include that rearrangement. With the passivant: In HSE06 these atoms have left their sites in the clean stack, by up to 3.2 Å: in charge +3 and +2, O109, O132 and O150; in charge +1, 0 and −1, O105. The energies and levels of such a charge include that rearrangement. ", "HSE06": -1.73, "HISS": -2.23, "r²SCAN": -1.73}, {"member": "4 H", "note": "Bare: In HSE06 these atoms have left their sites in the clean stack, by up to 2.8 Å: in charge 0, −1 and −2, O109. The energies and levels of such a charge include that rearrangement. With the passivant: In HSE06 these atoms have left their sites in the clean stack, by up to 2.9 Å: in charge +4, O109 and O164; in charge 0, O105. The energies and levels of such a charge include that rearrangement. With the passivant: In HSE06's charge +4 the defect's rebonding has left Si99 short of a bond, about 3 Å away and 0.4 Å into the Si from interface 1, the upper (001) face of Si under HfO₂. A carrier on such an atom counts as staying at the defect, but the place given doesn't follow it there.", "HSE06": -1.75, "HISS": -2.21, "r²SCAN": -1.63}], "agreement": {"margin": 0.05, "all methods": {"on_each_member's_sign": {"agree": 4, "disagree": 0}, "on_each_pair's_order": {"agree": 4, "disagree": 0, "too_close_to_tell": 2}}, "HISS against HSE06": {"on_each_member's_sign": {"agree": 4, "disagree": 0}, "on_each_pair's_order": {"agree": 4, "disagree": 0, "too_close_to_tell": 2}, "mean_difference": -0.328, "mean_absolute_difference_as_percent_of_the_mean_size": 27.8, "mean_absolute_difference_in_changes_between_members_as_percent_of_their_mean_size": 29.8}, "r²SCAN against HSE06": {"on_each_member's_sign": {"agree": 4, "disagree": 0}, "on_each_pair's_order": {"agree": 4, "disagree": 0, "too_close_to_tell": 2}, "mean_difference": 0.11, "mean_absolute_difference_as_percent_of_the_mean_size": 9.3, "mean_absolute_difference_in_changes_between_members_as_percent_of_their_mean_size": 11.8}}}, {"quantity": "the level +1/0 with the passivant, in eV over the valence edge of Si"}, {"quantity": "the level 0/−1 with the passivant, in eV over the valence edge of Si"}, {"quantity": "the level −1/−2 with the passivant, in eV over the valence edge of Si"}, {"quantity": "the level +2/+1 with the passivant, in eV over the valence edge of Si"}]}